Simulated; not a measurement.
{"formula": "Y2Te4SO14", "space_group": "P-1", "property": "band gap under pressure", "method": {"name": "r²SCAN, from cells of slightly less and more volume with the shape and atoms relaxed, at 0 K", "program": "dft", "known_error": "In our tests of r²SCAN on nine mostly stiff crystals without moments, the gap's dE/d ln V was on average 1.0 eV from the measured one and its dE/dP 7 meV per GPa, though a soft crystal's error per GPa can be many times that."}, "notes": ["The slopes leave out spin–orbit coupling, which can change them.", "The remaining notes are on the crystal's structure and ground state.", "The gap in r²SCAN is typically 20 to 30% too narrow, by our tests."], "caution": "Some of these results are doubtful; see the notes after them.", "values": {"gap_slope_with_pressure_meV_per_GPa": null, "gap_slope_with_log_volume_eV": null, "least_direct_gap_slope_with_log_volume_eV": 0.65, "hydrostatic_bulk_modulus_GPa": 50.3}, "structure": {"cell": {"a": 6.834, "b": 9.37, "c": 9.928, "alpha": 90.16, "beta": 72.75, "gamma": 88.7}, "sites": [["Y", "2i", 0.1302, 0.1963, 0.4204], ["Y", "2i", 0.2535, 0.9787, 0.7196], ["Te", "2i", 0.1251, 0.2525, 0.0432], ["Te", "2i", 0.265, 0.897, 0.2145], ["Te", "2i", 0.4274, 0.6364, 0.8576], ["Te", "2i", 0.4435, 0.6958, 0.4586], ["S", "2i", 0.0195, 0.4534, 0.7155], ["O", "2i", 0.0224, 0.9242, 0.3673], ["O", "2i", 0.0256, 0.3797, 0.5827], ["O", "2i", 0.084, 0.4041, 0.2814], ["O", "2i", 0.0842, 0.1225, 0.1941], ["O", "2i", 0.0936, 0.6276, 0.1603], ["O", "2i", 0.1786, 0.114, 0.9047], ["O", "2i", 0.2216, 0.8098, 0.563], ["O", "2i", 0.2262, 0.7815, 0.8811], ["O", "2i", 0.233, 0.4756, 0.7182], ["O", "2i", 0.359, 0.1643, 0.562], ["O", "2i", 0.3942, 0.7342, 0.2794], ["O", "2i", 0.4049, 0.0278, 0.2927], ["O", "2i", 0.4224, 0.2544, 0.0443], ["O", "2i", 0.4382, 0.3177, 0.329]], "relaxed_in": "r²SCAN", "starting_structure": "a calculated one from the Open Quantum Materials Database"}, "ground_state": {"method": "r²SCAN", "program": "dft", "energy_above_hull_meV_per_atom": 0, "band_gap_eV": 4.01, "band_gap_with_spin_orbit_eV": 3.97, "magnetic_order": "none"}, "notes_on_the_results": {"notes": ["With 2% less and more volume (steps of 0.02 in ln V), and the shape and atoms relaxed, the pressure changes by +1.09 and −0.92 GPa, which is a bulk modulus of 50.3 GPa. Each 1% of volume changes a by 0.20%, b by 0.45% and c by 0.28%, and the angles too.", "The r²SCAN gap changes by −23 meV when squeezed and by +11 meV when stretched. Those make no single slope. The squeezed side alone gives a dE/d ln V of 1.16 eV and the stretched side 0.54, and neither counts as a result.", "The least direct gap changes by −14 meV when squeezed and by +12 meV when stretched, so its dE/d ln V is 0.65 eV and its dE/dP is −12.8 meV per GPa.", "A slope of under 1 eV in the volume is within the method's error, so even its sign is unsure."]}, "run_times": {"this_property": ["r²SCAN relaxation in a fixed cell, 9 runs (42 atoms, 72 k-points): from 37 s (3 steps) to 4.6 min (6 steps) on 16 vCPUs, summing to 18 min.", "r²SCAN single point with band energies, 3 runs (42 atoms, 20 k-points, bands at 41 k-points): 19 to 22 s each on 16 vCPUs (AMD EPYC), summing to 63 s.", "Together these used 5.2 vCPU-hours."]}}